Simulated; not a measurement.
{"formula": "BaMnO3", "space_group": "P6_3/mmc", "property": "the optical frequencies, with the atoms that move in each", "method": {"name": "lattice dynamics at Γ, starting from the crystal as relaxed in B3LYP", "program": "our DFT code", "as_run": ["Our DFT code calculated the vibrations at Γ by perturbation theory in B3LYP, for the relaxed crystal, in its magnetic order and averaged over that order's domains. The force constants come from a coarser k-mesh than usual, on which soft polar vibrations come out too soft."], "in_general": "The harmonic frequencies at the zone centre of the primitive cell are calculated in the ground state's own method and magnetic order, for a metal or an insulator. They leave out the longitudinal shift, anharmonicity and the rest of the zone, so they can't show that a crystal is stable. Against 15 or more crystals' measurements, r²SCAN's and HSE06's highest frequency was typically 2 or 3% off, more if soft. Our DFT code gives the force constants, or VASP the forces on displaced atoms, from which our own scripts take them. The scripts impose the crystal's symmetry and the acoustic sum rule, and find the modes."}, "notes": ["Our DFT code calculated the vibrations at Γ by perturbation theory in B3LYP, for the relaxed crystal, in its magnetic order and averaged over that order's domains. The force constants come from a coarser k-mesh than usual, on which soft polar vibrations come out too soft."], "caution": "Some of these results are doubtful; see the notes after them.", "structure": {"cell": {"a": 5.79, "c": 4.872}, "sites": [["Ba", "2c", "1/3", "2/3", 0.25], ["Mn", "2a", 0, 0, 0], ["O", "6h", 0.854, 0.708, 0.25]], "relaxed_in": "B3LYP", "starting_structure": "a calculated one from the Materials Project"}, "values": {"lowest_optical_vibration_at_Γ_in_cm⁻¹": null, "highest_vibration_at_Γ_without_the_longitudinal_shift_in_cm⁻¹": null}, "notes_on_the_results": {"notes": ["This tool's values are printed only as calculated, and are too unsure to count as results. It has a soft vibration that may be polar, which may need a finer k-mesh than is used for a cell of this size.", "Optical vibrations at Γ in cm⁻¹, each with the element that has the largest share of its kinetic energy: 38i (43% Ba), 64 (100% Ba), 106 (100% O), 108 (×2, 100% Ba), 121 (×2, 43% Ba), 236 (×2, 100% Mn), 253 (100% O), 335 (×2, 100% O), 340 (50% O), 384 (×2, 100% O), 402 (×2, 90% O), 404 (×2, 100% O), 454 (65% Mn), 531 (×2, 100% O), 563 (100% O), 597 (×2, 60% O), 643 (65% O), 671 (100% O). In a polar crystal these are the transverse frequencies.", "The lowest frequency is too near zero to tell whether the crystal would distort, since for such a vibration a real one under 57 cm⁻¹ can't be told from an imaginary one.", "With an imaginary vibration, no element's frequency in step with its copies is given, nor the root mean square of all."]}, "run_times": {"this_calculation": ["Our DFT code, B3LYP DFPT Γ-point phonons with their ground state (20 atoms, 18 k-points, spin-polarised): 48 min on 32 vCPUs (AMD EPYC)."]}}